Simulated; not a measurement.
{"material": "amorphous SiO₂/largely crystalline HfO₂ with an oxide layer of 75% Ta and 25% Pm", "family": "dipole layers between amorphous silica and largely crystalline hafnia", "design": {"dopant": "Pm", "codopant": "Ta", "share": 75}, "added_cations_1e14_per_cm2": {"Pm": 1.81, "Ta": 5.44}, "method": "Learned potentials made this structure. NEP89 quenched the two films, and PET-MAD relaxed them, and then, with every mass set to 25 u, melted the middle of the stack at 5000 K, held it at 3200 K for 4.5 ps, cooled it to 1400 K in 9 ps and then to 100 K, and relaxed it. r²SCAN in our DFT code at 500 eV (PAW, Γ point, dipole correction) then relaxed it for up to 12 steps, towards 0.12 eV/Å. Atoms tagged 0 stayed where the potentials put them, and those tagged 2 moved as one body. The undoped stacks' and crystalline oxides' values were calculated beforehand in our DFT code, with the same PAW files. A threshold shift is the vacuum step of a blank, which is the same stack with a layer of HfO₂, less this stack's. The learned potential is poor for open 4f shells, so it melted La in place of Pm, and only the DFT relaxation tells the two apart. There Pm is trivalent, with its 4f electrons held in the core, so their levels are left out of the gap.", "check_against_measurements": "This method missed its check: for six elements, differences between mean shifts were 0.32 V off, where 0.25 was allowed and predicting no change gives 0.44. That supports a large change's direction, and not its size. The other quantities are unchecked. No measured shift was compared for Pm.", "limits": "There is no silicon channel, gate metal or fixed charge, and the layer was put at the interface by hand. The potentials have no explicit long-range electrostatics. PET-MAD's energies favour large dipoles more than r²SCAN's do, so it probably exaggerates differences between layers. The slab's free faces can set its gap. The melt's height is fixed by an assumed volume for each oxide, which the added thickness mostly repeats.", "note": "This is one small glass. Its step scatters from glass to glass by 0.6 to 1.2 V, depending on the layer, so only the mean of many is a prediction. A state's shares are as our DFT code divides it among the atoms, and another division would give other shares.", "caution": "Some of these results are doubtful; see the notes after them.", "zero_of_the_shifts": "The blank only adds HfO₂ to HfO₂, which should shift nothing, yet its vacuum step lies 0.26 ± 0.05 V from that of the stack with no layer, for an unknown cause. So the zero of these shifts is unsure by about that much, and those from the blank were mostly more negative than the measured ones. This layer's mean shift is negative from the blank and positive from the stack with no layer, so the calculation doesn't show which way it moves a threshold.", "threshold_shift_of_all_cells_V": {"mean": -0.23, "standard_error": 0.068, "cells": 128, "mean_from_the_stack_with_no_layer": 0.035}, "r2SCAN": {"vacuum_step_hafnia_less_silica_eV": -1.624, "slab_gap_eV": 3.74, "highest_filled_state_shares": {"O": 0.95, "Si": 0.03, "Hf": 0.01, "Ta": 0.0, "Pm": 0.02}, "lowest_empty_state_shares": {"O": 0.35, "Si": 0.0, "Hf": 0.08, "Ta": 0.57, "Pm": 0.0}, "threshold_shift_V": -0.078, "largest_force_left_eV_per_angstrom": 0.052, "dopants": {"Pm": {"effective_coordination_number": 5.86, "oxygen_bond_angstrom": 2.398, "share_of_its_oxygens_on_Si": 0.58, "share_of_its_oxygens_on_Hf": 0.5}, "Ta": {"effective_coordination_number": 5.26, "oxygen_bond_angstrom": 1.955, "share_of_its_oxygens_on_Si": 0.17, "share_of_its_oxygens_on_Hf": 0.76}}, "Si_O_Si_bridges": 43, "oxygens_on_one_Si": 10, "O_O_bonds": 0}, "structure_from_the_learned_potentials": {"cell_angstrom": [10.5, 10.5, 30.0], "elements": "O O O O O Si Si Si Si O Si Si O O O O O O O O Si Si O O Si Si O O O O Si O O Si Si O O Si O O Si Si Si Si O Si O O O O O O Si Si O O O Si O O O O O Si O O O O O Si O O Hf O Hf Hf Hf Hf O O O O O O O O O O O Hf O O O O O O O O O O O O O O Hf Hf Hf O O O O O Hf Hf Hf O O O O O Hf Hf Hf Hf Hf Hf O Hf O Hf Hf O O O O O Hf Hf O O Hf O O O O O O O Ta O Ta Ta Pm O Pm O Ta O O O O O O O O Ta O O O Ta", "tags": "01101001111001001110010101100011110000111111101110000111000000000011100122111121112121122122212112121221121221212121121212212222112211112122211211111111111111111111111111", "positions_angstrom": [[1.5, 6.109, 8.824], [0.076, 2.299, 11.47], [9.936, 9.257, 12.443], [9.453, 1.032, 5.497], [1.999, 4.95, 12.856], [4.208, 8.184, 6.502], [9.647, 2.476, 6.292], [0.887, 5.783, 13.678], [3.23, 8.115, 11.349], [4.043, 9.473, 11.04], [8.11, 4.486, 9.68], [3.072, 6.487, 8.69], [7.533, 4.379, 8.193], [2.764, 2.716, 12.018], [8.498, 3.562, 5.878], [2.8, 2.696, 7.816], [2.083, 1.317, 10.044], [10.056, 7.619, 10.253], [4.61, 6.85, 14.948], [9.347, 2.106, 7.855], [7.524, 4.675, 6.607], [9.072, 1.813, 11.078], [7.769, 8.031, 7.936], [9.531, 9.144, 15.007], [6.704, 9.218, 7.965], [10.45, 6.535, 9.099], [6.942, 5.207, 10.524], [3.265, 4.152, 5.732], [8.193, 6.123, 6.222], [9.105, 8.671, 5.696], [1.604, 1.701, 11.545], [8.207, 1.222, 12.326], [9.195, 0.596, 9.999], [6.729, 0.532, 12.622], [9.963, 10.041, 6.008], [0.976, 9.902, 5.489], [5.645, 8.907, 6.78], [2.952, 1.328, 8.68], [6.027, 0.608, 11.145], [1.454, 0.5, 12.638], [6.087, 5.145, 11.916], [3.161, 7.463, 14.574], [0.253, 8.144, 11.609], [3.359, 4.074, 12.665], [10.068, 5.026, 14.238], [2.338, 2.895, 6.259], [7.663, 0.955, 18.972], [3.522, 6.936, 10.241], [4.477, 4.803, 11.719], [3.351, 7.867, 7.855], [0.69, 3.065, 6.127], [9.98, 10.101, 7.63], [4.397, 5.188, 6.37], [5.09, 10.287, 10.128], [5.93, 9.14, 9.371], [4.132, 3.741, 14.055], [5.934, 4.643, 6.167], [2.359, 10.478, 6.104], [3.961, 5.355, 7.938], [3.424, 9.337, 5.682], [2.252, 0.192, 7.736], [2.692, 1.472, 5.509], [4.458, 0.77, 8.944], [8.807, 7.499, 6.829], [10.143, 7.243, 7.692], [4.354, 6.725, 5.755], [1.701, 8.579, 11.142], [9.543, 5.255, 9.51], [8.34, 3.058, 10.383], [9.003, 0.622, 8.412], [7.481, 0.161, 7.982], [3.327, 7.796, 12.955], [4.005, 5.061, 24.082], [5.155, 3.31, 24.507], [7.887, 5.261, 20.093], [0.359, 3.472, 18.175], [9.473, 3.365, 15.284], [7.177, 1.774, 17.078], [10.405, 3.32, 24.511], [9.577, 4.83, 19.063], [10.182, 9.803, 17.536], [1.828, 3.278, 20.841], [2.713, 3.318, 24.458], [6.704, 10.215, 20.887], [5.476, 5.062, 22.693], [4.566, 9.291, 19.767], [3.947, 6.839, 20.105], [5.475, 8.563, 22.691], [10.402, 10.319, 24.506], [2.733, 8.528, 20.286], [7.96, 10.318, 24.457], [8.002, 8.567, 22.499], [5.476, 1.565, 22.688], [6.86, 9.57, 13.319], [2.71, 10.315, 24.454], [9.485, 10.261, 20.787], [2.326, 0.233, 18.454], [2.754, 1.57, 22.499], [3.018, 8.734, 15.614], [2.753, 8.569, 22.494], [5.846, 2.44, 18.653], [5.152, 10.314, 24.504], [5.15, 6.812, 24.506], [7.644, 2.366, 15.152], [5.856, 6.14, 16.384], [1.341, 10.32, 22.981], [8.312, 8.773, 20.488], [8.004, 5.066, 22.502], [10.401, 6.816, 24.507], [0.657, 3.542, 16.274], [7.959, 6.82, 24.457], [4.32, 4.215, 19.622], [6.594, 3.314, 22.981], [8.81, 1.588, 20.441], [1.344, 3.32, 22.983], [1.725, 10.304, 20.87], [6.791, 6.934, 20.861], [8.005, 1.569, 22.5], [2.468, 2.702, 18.293], [7.962, 3.317, 24.458], [2.773, 5.132, 20.383], [4.003, 8.563, 24.08], [9.253, 8.567, 24.085], [5.657, 7.526, 19.196], [6.59, 6.814, 22.982], [9.256, 5.066, 24.086], [2.709, 6.819, 24.45], [4.008, 1.564, 24.082], [1.555, 5.143, 18.735], [1.632, 9.568, 17.098], [6.592, 10.315, 22.981], [0.225, 8.569, 22.695], [1.693, 8.087, 18.564], [1.494, 6.846, 20.83], [6.676, 5.801, 18.488], [1.273, 0.085, 15.378], [9.257, 1.569, 24.086], [0.203, 6.652, 18.946], [0.226, 1.572, 22.695], [2.754, 5.064, 22.497], [1.339, 6.818, 22.978], [0.108, 1.926, 19.52], [5.777, 1.352, 13.67], [0.225, 5.068, 22.693], [4.072, 1.397, 20.13], [6.615, 3.859, 12.791], [0.194, 6.87, 12.651], [7.577, 10.399, 16.408], [5.633, 0.518, 19.421], [7.63, 3.354, 20.669], [8.729, 8.848, 16.804], [5.954, 3.176, 14.455], [8.144, 7.606, 13.507], [5.296, 2.522, 16.287], [5.477, 9.449, 15.584], [6.788, 4.746, 15.322], [0.116, 0.055, 13.979], [7.497, 8.622, 18.636], [8.914, 2.889, 17.286], [5.123, 7.811, 17.351], [4.35, 4.917, 17.025], [9.669, 7.22, 17.348], [5.386, 0.142, 17.644], [9.284, 7.011, 20.307], [6.428, 6.52, 12.648], [2.195, 1.479, 20.032], [1.775, 6.609, 14.778], [7.297, 7.712, 15.77], [10.001, 1.752, 14.26], [4.269, 3.344, 17.948]]}, "structure_after_r2SCAN": {"cell_angstrom": [10.5, 10.5, 30.0], "elements": "O O O O O Si Si Si Si O Si Si O O O O O O O O Si Si O O Si Si O O O O Si O O Si Si O O Si O O Si Si Si Si O Si O O O O O O Si Si O O O Si O O O O O Si O O O O O Si O O Hf O Hf Hf Hf Hf O O O O O O O O O O O Hf O O O O O O O O O O O O O O Hf Hf Hf O O O O O Hf Hf Hf O O O O O Hf Hf Hf Hf Hf Hf O Hf O Hf Hf O O O O O Hf Hf O O Hf O O O O O O O Ta O Ta Ta Pm O Pm O Ta O O O O O O O O Ta O O O Ta", "tags": "01101001111001001110010101100011110000111111101110000111000000000011100122111121112121122122212112121221121221212121121212212222112211112122211211111111111111111111111111", "positions_angstrom": [[1.5, 6.109, 8.824], [0.137, 2.374, 11.438], [10.021, 9.378, 12.314], [9.453, 1.032, 5.497], [2.175, 5.11, 12.962], [4.208, 8.184, 6.502], [9.647, 2.476, 6.292], [1.081, 6.004, 13.736], [3.298, 8.162, 11.28], [4.104, 9.528, 11.035], [8.134, 4.508, 9.662], [3.072, 6.487, 8.69], [7.533, 4.379, 8.193], [2.806, 2.903, 11.953], [8.498, 3.562, 5.878], [2.8, 2.696, 7.816], [2.109, 1.378, 10.033], [10.084, 7.601, 10.268], [4.834, 6.965, 14.845], [9.347, 2.106, 7.855], [7.524, 4.675, 6.607], [9.141, 1.862, 11.05], [7.769, 8.031, 7.936], [9.802, 9.186, 14.862], [6.704, 9.218, 7.965], [10.458, 6.535, 9.093], [6.985, 5.291, 10.461], [3.265, 4.152, 5.732], [8.193, 6.123, 6.222], [9.105, 8.671, 5.696], [1.684, 1.83, 11.513], [8.31, 1.264, 12.316], [9.234, 0.627, 9.993], [6.843, 0.566, 12.584], [9.963, 10.041, 6.008], [0.976, 9.902, 5.489], [5.645, 8.907, 6.78], [2.952, 1.328, 8.68], [6.095, 0.656, 11.131], [1.628, 0.581, 12.543], [6.219, 5.251, 11.894], [3.405, 7.635, 14.504], [0.346, 8.232, 11.538], [3.488, 4.19, 12.675], [10.256, 5.258, 14.292], [2.338, 2.895, 6.259], [8.062, 1.082, 18.797], [3.565, 6.946, 10.216], [4.592, 4.967, 11.753], [3.351, 7.867, 7.855], [0.69, 3.065, 6.127], [9.98, 10.101, 7.63], [4.397, 5.188, 6.37], [5.142, 10.331, 10.12], [5.961, 9.155, 9.384], [4.305, 3.749, 14.008], [5.934, 4.643, 6.167], [2.359, 10.478, 6.104], [3.961, 5.355, 7.938], [3.424, 9.337, 5.682], [2.252, 0.192, 7.736], [2.692, 1.472, 5.509], [4.458, 0.77, 8.944], [8.807, 7.499, 6.829], [10.143, 7.243, 7.692], [4.354, 6.725, 5.755], [1.78, 8.639, 11.024], [9.576, 5.243, 9.488], [8.363, 3.091, 10.381], [9.003, 0.622, 8.412], [7.481, 0.161, 7.982], [3.434, 7.85, 12.874], [4.448, 5.257, 23.903], [5.598, 3.506, 24.328], [8.291, 5.441, 19.9], [0.746, 3.637, 17.988], [9.737, 3.5, 15.186], [7.509, 1.87, 16.922], [10.848, 3.516, 24.332], [9.952, 5.007, 18.85], [10.503, 9.924, 17.384], [2.21, 3.466, 20.674], [3.156, 3.514, 24.279], [7.119, 10.393, 20.719], [5.919, 5.258, 22.514], [4.962, 9.457, 19.612], [4.337, 7.01, 19.925], [5.918, 8.759, 22.512], [10.845, 10.515, 24.327], [3.124, 8.702, 20.103], [8.403, 10.514, 24.278], [8.445, 8.763, 22.32], [5.92, 1.761, 22.509], [6.99, 9.589, 13.246], [3.154, 10.511, 24.275], [9.885, 10.446, 20.625], [2.66, 0.422, 18.266], [3.198, 1.766, 22.32], [3.401, 8.966, 15.479], [3.196, 8.765, 22.315], [6.26, 2.587, 18.543], [5.596, 10.51, 24.325], [5.593, 7.008, 24.327], [7.905, 2.502, 15.017], [6.145, 6.269, 16.222], [1.784, 10.516, 22.802], [8.722, 8.957, 20.309], [8.447, 5.262, 22.322], [10.844, 7.012, 24.328], [0.987, 3.622, 16.089], [8.402, 7.016, 24.278], [4.73, 4.362, 19.526], [7.037, 3.51, 22.802], [9.2, 1.759, 20.248], [1.787, 3.516, 22.804], [2.137, 10.477, 20.692], [7.215, 7.132, 20.682], [8.448, 1.765, 22.321], [2.831, 2.882, 18.143], [8.406, 3.513, 24.279], [3.17, 5.308, 20.204], [4.446, 8.759, 23.9], [9.697, 8.763, 23.906], [6.04, 7.68, 19.033], [7.033, 7.01, 22.803], [9.7, 5.262, 23.906], [3.152, 7.015, 24.271], [4.452, 1.76, 23.903], [1.943, 5.305, 18.561], [1.973, 9.741, 16.938], [7.035, 10.511, 22.802], [0.668, 8.765, 22.516], [2.076, 8.261, 18.384], [1.899, 7.029, 20.652], [7.039, 5.958, 18.32], [1.487, 0.174, 15.22], [9.7, 1.765, 23.907], [0.602, 6.816, 18.76], [0.67, 1.768, 22.516], [3.197, 5.26, 22.318], [1.782, 7.014, 22.799], [0.495, 2.099, 19.34], [5.965, 1.355, 13.713], [0.668, 5.264, 22.514], [4.437, 1.561, 19.919], [6.729, 3.897, 12.675], [0.359, 7.042, 12.679], [7.908, 10.503, 16.226], [6.025, 0.675, 19.256], [8.044, 3.542, 20.495], [9.055, 8.953, 16.677], [6.161, 3.246, 14.363], [8.366, 7.769, 13.413], [5.587, 2.64, 16.221], [5.832, 9.53, 15.482], [7.001, 4.831, 15.183], [0.289, 0.16, 13.86], [7.874, 8.78, 18.458], [9.24, 3.023, 17.148], [5.464, 7.963, 17.205], [4.671, 5.055, 16.933], [10.028, 7.343, 17.179], [5.775, 0.292, 17.48], [9.695, 7.2, 20.116], [6.695, 6.566, 12.653], [2.563, 1.661, 19.857], [1.978, 6.866, 14.813], [7.582, 7.822, 15.605], [10.226, 1.866, 14.164], [4.648, 3.48, 17.849]]}, "notes_on_the_results": {"known_limit": "Where our DFT code holds a lanthanide's 4f shell in the core, it uses pslibrary's PAW files with an added f projector. That projector was set by agreement with VASP, so a repeat in VASP isn't wholly independent. "}, "run_times": ["melt and quench of 2 cells with the learned potential PET-MAD, 64 runs (170 atoms): 2,063 to 6,745 s each on 4 vCPUs (AMD EPYC, Intel Xeon).", "r²SCAN relaxation in our DFT code, 128 runs (170 atoms): 132 to 729 s each on 16 vCPUs (AMD EPYC, Intel Xeon).", "HSE06 single point in our DFT code, 4 runs (170 atoms): 686 to 1,830 s each on 16 vCPUs (AMD EPYC, Intel Xeon)."]}